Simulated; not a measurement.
{"material": "Al₀.₀₆₂₅Ga₀.₉₃₇₅N/In₀.₃₁₂₅Ga₀.₆₈₇₅N on ZnO(0001)", "family": "junctions of wurtzite nitrides and oxides", "design": {"substrate": "ZnO", "face": "0001", "first": "Al0.0625Ga0.9375N", "second": "In0.3125Ga0.6875N"}, "junction": "Al₀.₀₆₂₅Ga₀.₉₃₇₅N/In₀.₃₁₂₅Ga₀.₆₈₇₅N on ZnO(0001)", "substrate": "ZnO", "face": "0001", "method": "VASP 6.6.1, with our DFT code for larger cells. Each layer is strained to the substrate's lattice and relaxed in r²SCAN+rVV10. Its band edges are HSE06's, plus the shift that spin–orbit coupling gives the valence edge in r²SCAN. A superlattice of the two, relaxed in r²SCAN, lines them up. An alloy's conduction edge is the centre of its lowest unfolded valley. For the second layer, our DFT code then relaxed the small cell and several random ones of 256 atoms in r²SCAN+rVV10, under the same strain, and calculated their levels in HSE06. The random cells' mean edges take the place of the small cell's. They are lined up with that cell by the mean potential at their atoms. The two programs' energies are matched at the small cell's highest filled and lowest empty levels, and our DFT code's unfolded weights are scaled to match VASP's in the small cell. The superlattice, the spin–orbit shift and the structures that are shown are the small cell's.", "check_against_measurements": {"summary": "Against ten measured wurtzite junctions, all with GaN or ZnO as one side, changes in the barrier for holes were worse than predicting none. That comes from ScAlN on GaN, which missed a second-hand value (Jin et al., 2020, as quoted by Lonergan et al., 2026) by 0.79 eV. Our DFT code gives the same barrier within 0.01, and the cause is unchecked. Scandium was left out of these rules after that was seen. The other nine missed by 0.07 on average, where their measured barriers average only 0.11 and none is over 0.25, so they miss the bar too. Of four barriers for electrons, two came out at about half the measured value, and one at over twice it. Larger barriers are unchecked, and the gaps weren't scored.", "properties": {"barrier for electrons": {"bar": "missed, with only four measured junctions against the six needed, which were 0.18 eV off on barriers that average 0.33", "least_change_taken_as_resolved": "0.35 eV"}, "barrier for holes": {"bar": "missed, with an error in a change of 0.25 eV, or 0.09 without one junction with scandium, where predicting no change has 0.17 and the bar is half of that", "least_change_taken_as_resolved": "0.35 eV"}}, "failed": {"barrier for holes, counting one junction with scandium, which was then left out of the family": "an error in a change of 0.25 eV, against a bar of 0.09 and 0.17 for predicting no change"}}, "limits": "The atoms are at rest and the interfaces abrupt. Each layer is taken as coherent and uniform, whether or not it could be grown so. This method's gaps are mostly too small, by up to about 0.3 eV in cubic III–V compounds, 0.5 in cubic II–VI ones and 0.9 in ZnO, so it can close a narrow gap that is really open. On this polar face the layers' polarisation gives them fields. The barriers are the steps at the interfaces, without those. In the second layer, the small cell lines indium up in a chain, which tends to lift and split its top valence levels. That is why the edges are from larger cells. The splitting and the structures that are shown, the superlattice's too, have the chain, and aren't the random alloy's. The random cells' standard errors are only from the scatter between them, and their edges aren't known to have converged with their size. The alloy of the first layer has only its small cell. An alloy's small cell can split its top valence bands without any strain, which lifts its valence edge. The small cell also mixes the valleys, so the conduction edge can lie 0.3 eV or more above the cell's lowest level, and is then uncertain by about 0.1. The line-up is the mean over two cuts of the alloy's cell, of which the first is shown. The check against measurements was made without the larger cells, so it doesn't test that step.", "definition": "A barrier is the step in energy that a carrier meets in passing from the first layer into the second, as the mean of the superlattice's two interfaces. For electrons it is the second layer's conduction edge less the first's, and for holes the first layer's valence edge less the second's.", "barriers_eV": {"HSE06": {"electrons": -0.771, "holes": -0.248}, "HSE06 with spin–orbit coupling": {"electrons": -0.771, "holes": -0.246}}, "alignment_as_calculated": "of type I, with both carriers in the second layer, though its smaller barrier is near enough to zero for the method's error to change the type", "fields_along_0001_in_the_superlattices_layers_MV_per_cm": [3.6, -3.0], "first_layer": {"material": "Al0.0625Ga0.9375N", "cell": "one special quasirandom structure of 32 atoms", "unstrained_a_by_Vegards_law_A": 3.177, "mean_strain_in_plane_percent": 1.61, "strain_along_growth_axis_percent": -0.73, "mean_tensile_stress_in_plane_GPa": 7.0, "mean_bond_lengths_A": {"Al–N": 1.912, "Ga–N": 1.963}, "band_gap_eV": {"HSE06": 3.141, "HSE06 with spin–orbit coupling": 3.141}, "HSE06_valleys_above_conduction_edge_eV": {"Γ": [0.0], "U": [2.23, 2.23, 2.23], "M": [2.93, 2.93, 2.93], "K": [3.29]}, "r2SCAN_splitting_of_top_two_valence_bands_by_strain_and_the_cells_low_symmetry_eV": 0.094, "structure_before_relaxing": {"cell_A": [[6.456, 0.0, 0.0], [-3.228, 5.591, 0.0], [0.0, 0.0, 10.238]], "symbols": ["Al", "N", "Ga", "N", "Ga", "N", "Ga", "N", "Ga", "N", "Ga", "N", "Ga", "N", "Ga", "N", "Ga", "N", "Ga", "N", "Ga", "N", "Ga", "N", "Ga", "N", "Ga", "N", "Ga", "N", "Ga", "N"], "positions_A": [[0.0, 1.864, 1.28], [0.0, 1.864, 3.199], [1.614, 0.932, 3.839], [1.614, 0.932, 0.64], [0.0, 1.864, 6.399], [0.0, 1.864, 8.318], [1.614, 0.932, 8.958], [1.614, 0.932, 5.759], [-1.614, 4.659, 1.28], [-1.614, 4.659, 3.199], [0.0, 3.727, 3.839], [0.0, 3.727, 0.64], [-1.614, 4.659, 6.399], [-1.614, 4.659, 8.318], [0.0, 3.727, 8.958], [0.0, 3.727, 5.759], [3.228, 1.864, 1.28], [3.228, 1.864, 3.199], [4.842, 0.932, 3.839], [4.842, 0.932, 0.64], [3.228, 1.864, 6.399], [3.228, 1.864, 8.318], [4.842, 0.932, 8.958], [4.842, 0.932, 5.759], [1.614, 4.659, 1.28], [1.614, 4.659, 3.199], [3.228, 3.727, 3.839], [3.228, 3.727, 0.64], [1.614, 4.659, 6.399], [1.614, 4.659, 8.318], [3.228, 3.727, 8.958], [3.228, 3.727, 5.759]]}, "structure_after_relaxing": {"cell_A": [[6.456, 0.0, 0.0], [-3.228, 5.591, 0.0], [0.0, 0.0, 10.261]], "symbols": ["Al", "N", "Ga", "N", "Ga", "N", "Ga", "N", "Ga", "N", "Ga", "N", "Ga", "N", "Ga", "N", "Ga", "N", "Ga", "N", "Ga", "N", "Ga", "N", "Ga", "N", "Ga", "N", "Ga", "N", "Ga", "N"], "positions_A": [[0.0, 1.864, 1.266], [0.0, 1.864, 3.167], [1.608, 0.935, 3.824], [1.578, 0.953, 0.674], [0.0, 1.864, 6.4], [0.0, 1.864, 8.352], [1.612, 0.933, 8.974], [1.612, 0.933, 5.781], [-1.613, 4.66, 1.267], [-1.614, 4.659, 3.221], [-0.0, 3.721, 3.824], [0.0, 3.686, 0.674], [-1.612, 4.66, 6.398], [-1.611, 4.661, 8.357], [-0.0, 3.725, 8.974], [-0.0, 3.725, 5.781], [3.228, 1.863, 1.267], [3.228, 1.864, 3.221], [4.848, 0.935, 3.824], [4.878, 0.953, 0.674], [3.228, 1.862, 6.398], [3.228, 1.86, 8.357], [4.844, 0.933, 8.974], [4.844, 0.933, 5.781], [1.613, 4.66, 1.267], [1.614, 4.659, 3.221], [3.228, 3.727, 3.833], [3.228, 3.727, 0.655], [1.612, 4.66, 6.398], [1.611, 4.661, 8.357], [3.228, 3.727, 8.964], [3.228, 3.727, 5.79]]}}, "second_layer": {"material": "In0.3125Ga0.6875N", "cell": "one special quasirandom structure of 32 atoms, and 6 random cells of 256 for its edges", "unstrained_a_by_Vegards_law_A": 3.295, "mean_strain_in_plane_percent": -2.03, "strain_along_growth_axis_percent": 1.39, "mean_tensile_stress_in_plane_GPa": -7.9, "mean_bond_lengths_A": {"Ga–N": 1.953, "In–N": 2.101}, "band_gap_eV": {"HSE06": 2.122, "HSE06 with spin–orbit coupling": 2.124}, "standard_errors_of_the_random_cells_mean_eV": {"valence_edge": 0.006, "conduction_edge": 0.004, "gap": 0.01}, "small_cells_HSE06_valleys_above_its_own_conduction_edge_eV": {"Γ": [0.0], "U": [2.61, 2.64, 2.65], "K": [3.62], "M": [3.85, 3.85, 3.84]}, "small_cells_r2SCAN_splitting_of_top_two_valence_bands_by_strain_and_its_low_symmetry_eV": 0.019, "small_cells_own_highest_level_above_the_valence_edge_eV": 0.107, "structure_before_relaxing": {"cell_A": [[6.456, 0.0, 0.0], [-3.228, 5.591, 0.0], [0.0, 0.0, 10.829]], "symbols": ["In", "N", "Ga", "N", "In", "N", "Ga", "N", "In", "N", "Ga", "N", "Ga", "N", "Ga", "N", "Ga", "N", "In", "N", "Ga", "N", "Ga", "N", "In", "N", "Ga", "N", "Ga", "N", "Ga", "N"], "positions_A": [[0.0, 1.864, 1.354], [0.0, 1.864, 3.384], [1.614, 0.932, 4.061], [1.614, 0.932, 0.677], [0.0, 1.864, 6.768], [0.0, 1.864, 8.798], [1.614, 0.932, 9.475], [1.614, 0.932, 6.091], [-1.614, 4.659, 1.354], [-1.614, 4.659, 3.384], [0.0, 3.727, 4.061], [0.0, 3.727, 0.677], [-1.614, 4.659, 6.768], [-1.614, 4.659, 8.798], [0.0, 3.727, 9.475], [0.0, 3.727, 6.091], [3.228, 1.864, 1.354], [3.228, 1.864, 3.384], [4.842, 0.932, 4.061], [4.842, 0.932, 0.677], [3.228, 1.864, 6.768], [3.228, 1.864, 8.798], [4.842, 0.932, 9.475], [4.842, 0.932, 6.091], [1.614, 4.659, 1.354], [1.614, 4.659, 3.384], [3.228, 3.727, 4.061], [3.228, 3.727, 0.677], [1.614, 4.659, 6.768], [1.614, 4.659, 8.798], [3.228, 3.727, 9.475], [3.228, 3.727, 6.091]]}, "structure_after_relaxing": {"cell_A": [[6.456, 0.0, 0.0], [-3.228, 5.591, 0.0], [0.0, 0.0, 10.845]], "symbols": ["In", "N", "Ga", "N", "In", "N", "Ga", "N", "In", "N", "Ga", "N", "Ga", "N", "Ga", "N", "Ga", "N", "In", "N", "Ga", "N", "Ga", "N", "In", "N", "Ga", "N", "Ga", "N", "Ga", "N"], "positions_A": [[0.009, 1.876, 1.344], [0.092, 1.927, 3.498], [1.645, 0.95, 4.103], [1.712, 0.964, 0.553], [0.037, 1.861, 6.843], [0.001, 1.849, 8.959], [1.638, 0.919, 9.471], [1.733, 0.886, 6.052], [-1.628, 4.652, 1.407], [-1.622, 4.653, 3.553], [0.01, 3.742, 4.165], [-0.018, 3.752, 0.48], [-1.604, 4.668, 6.765], [-1.622, 4.666, 8.744], [-0.011, 3.745, 9.431], [0.011, 3.833, 6.103], [3.211, 1.878, 1.282], [3.127, 1.937, 3.28], [4.797, 0.948, 4.132], [4.737, 0.983, 0.568], [3.222, 1.859, 6.828], [3.215, 1.86, 8.774], [4.81, 0.927, 9.466], [4.753, 0.879, 6.237], [1.623, 4.64, 1.352], [1.618, 4.548, 3.479], [3.213, 3.703, 4.143], [3.24, 3.623, 0.505], [1.617, 4.649, 6.825], [1.618, 4.653, 8.791], [3.234, 3.714, 9.416], [3.23, 3.713, 6.13]]}}, "superlattice_before_relaxing": {"cell_A": [[6.456, 0.0, 0.0], [-3.228, 5.591, 0.0], [0.0, 0.0, 31.659]], "symbols": ["Al", "N", "Ga", "N", "Ga", "N", "Ga", "N", "Ga", "N", "Ga", "N", "Ga", "N", "Ga", "N", "Ga", "N", "Ga", "N", "Ga", "N", "Ga", "N", "Ga", "N", "Ga", "N", "Ga", "N", "Ga", "N", "Al", "N", "Ga", "N", "Ga", "N", "Ga", "N", "Ga", "N", "Ga", "N", "Ga", "N", "Ga", "N", "In", "N", "Ga", "N", "In", "N", "Ga", "N", "In", "N", "Ga", "N", "Ga", "N", "Ga", "N", "Ga", "N", "In", "N", "Ga", "N", "Ga", "N", "In", "N", "Ga", "N", "Ga", "N", "Ga", "N", "In", "N", "Ga", "N", "In", "N", "Ga", "N", "Ga", "N", "In", "N", "In", "N", "Ga", "N"], "positions_A": [[0.0, 1.864, 1.266], [0.0, 1.864, 3.167], [1.608, 0.935, 3.824], [1.578, 0.953, 0.674], [0.0, 1.864, 6.4], [0.0, 1.864, 8.352], [1.612, 0.933, 8.974], [1.612, 0.933, 5.781], [-1.613, 4.66, 1.267], [-1.614, 4.659, 3.221], [-0.0, 3.721, 3.824], [0.0, 3.686, 0.674], [-1.612, 4.66, 6.398], [-1.611, 4.661, 8.357], [0.0, 3.725, 8.974], [0.0, 3.725, 5.781], [3.228, 1.863, 1.267], [3.228, 1.864, 3.221], [4.848, 0.935, 3.824], [4.878, 0.953, 0.674], [3.228, 1.862, 6.398], [3.228, 1.86, 8.357], [4.844, 0.933, 8.974], [4.844, 0.933, 5.781], [1.613, 4.66, 1.267], [1.614, 4.659, 3.221], [3.228, 3.727, 3.833], [3.228, 3.727, 0.655], [1.612, 4.66, 6.398], [1.611, 4.661, 8.357], [3.228, 3.727, 8.964], [3.228, 3.727, 5.79], [0.0, 1.864, 11.527], [0.0, 1.864, 13.428], [1.608, 0.935, 14.085], [1.578, 0.953, 10.935], [-1.613, 4.66, 11.528], [-1.614, 4.659, 13.482], [-0.0, 3.721, 14.085], [0.0, 3.686, 10.935], [3.228, 1.863, 11.528], [3.228, 1.864, 13.482], [4.848, 0.935, 14.085], [4.878, 0.953, 10.935], [1.613, 4.66, 11.528], [1.614, 4.659, 13.482], [3.228, 3.727, 14.094], [3.228, 3.727, 10.916], [0.009, 1.876, 16.736], [0.092, 1.927, 18.889], [1.645, 0.95, 19.494], [1.712, 0.964, 15.944], [0.037, 1.861, 22.235], [0.001, 1.849, 24.351], [1.638, 0.919, 24.862], [1.733, 0.886, 21.443], [-1.628, 4.652, 16.798], [-1.622, 4.653, 18.945], [0.01, 3.742, 19.557], [-0.018, 3.752, 15.872], [-1.604, 4.668, 22.157], [-1.622, 4.666, 24.136], [-0.011, 3.745, 24.823], [0.011, 3.833, 21.495], [3.211, 1.878, 16.674], [3.127, 1.937, 18.671], [4.797, 0.948, 19.523], [4.737, 0.983, 15.959], [3.222, 1.859, 22.219], [3.215, 1.86, 24.166], [4.81, 0.927, 24.857], [4.753, 0.879, 21.628], [1.623, 4.64, 16.744], [1.618, 4.548, 18.87], [3.213, 3.703, 19.535], [3.24, 3.623, 15.897], [1.617, 4.649, 22.216], [1.618, 4.653, 24.182], [3.234, 3.714, 24.808], [3.23, 3.713, 21.521], [0.009, 1.876, 27.581], [0.092, 1.927, 29.734], [1.645, 0.95, 30.34], [1.712, 0.964, 26.789], [-1.628, 4.652, 27.643], [-1.622, 4.653, 29.79], [0.01, 3.742, 30.402], [-0.018, 3.752, 26.717], [3.211, 1.878, 27.519], [3.127, 1.937, 29.516], [4.797, 0.948, 30.368], [4.737, 0.983, 26.804], [1.623, 4.64, 27.589], [1.618, 4.548, 29.716], [3.213, 3.703, 30.38], [3.24, 3.623, 26.742]]}, "superlattice_after_relaxing": {"cell_A": [[6.456, 0.0, 0.0], [-3.228, 5.591, 0.0], [0.0, 0.0, 31.659]], "symbols": ["Al", "N", "Ga", "N", "Ga", "N", "Ga", "N", "Ga", "N", "Ga", "N", "Ga", "N", "Ga", "N", "Ga", "N", "Ga", "N", "Ga", "N", "Ga", "N", "Ga", "N", "Ga", "N", "Ga", "N", "Ga", "N", "Al", "N", "Ga", "N", "Ga", "N", "Ga", "N", "Ga", "N", "Ga", "N", "Ga", "N", "Ga", "N", "In", "N", "Ga", "N", "In", "N", "Ga", "N", "In", "N", "Ga", "N", "Ga", "N", "Ga", "N", "Ga", "N", "In", "N", "Ga", "N", "Ga", "N", "In", "N", "Ga", "N", "Ga", "N", "Ga", "N", "In", "N", "Ga", "N", "In", "N", "Ga", "N", "Ga", "N", "In", "N", "In", "N", "Ga", "N"], "positions_A": [[0.015, 1.868, 1.291], [0.017, 1.867, 3.177], [1.612, 0.932, 3.837], [1.588, 0.964, 0.639], [0.002, 1.865, 6.392], [0.002, 1.866, 8.332], [1.613, 0.936, 8.957], [1.616, 0.931, 5.78], [-1.615, 4.663, 1.247], [-1.612, 4.662, 3.201], [0.002, 3.724, 3.825], [0.003, 3.682, 0.672], [-1.606, 4.661, 6.401], [-1.607, 4.661, 8.346], [0.004, 3.724, 8.965], [0.002, 3.728, 5.771], [3.217, 1.869, 1.309], [3.225, 1.869, 3.242], [4.856, 0.934, 3.816], [4.877, 0.956, 0.8], [3.235, 1.861, 6.392], [3.231, 1.861, 8.339], [4.848, 0.934, 8.957], [4.849, 0.933, 5.767], [1.619, 4.643, 1.287], [1.622, 4.65, 3.228], [3.236, 3.731, 3.847], [3.228, 3.712, 0.625], [1.615, 4.663, 6.392], [1.613, 4.661, 8.339], [3.229, 3.729, 8.948], [3.235, 3.73, 5.789], [-0.0, 1.86, 11.506], [-0.003, 1.852, 13.397], [1.619, 0.94, 14.052], [1.577, 0.955, 10.904], [-1.616, 4.664, 11.501], [-1.622, 4.666, 13.441], [-0.005, 3.72, 14.021], [0.003, 3.686, 10.917], [3.23, 1.862, 11.493], [3.228, 1.861, 13.426], [4.833, 0.947, 14.069], [4.881, 0.954, 10.903], [1.618, 4.666, 11.509], [1.62, 4.668, 13.454], [3.232, 3.714, 14.053], [3.228, 3.729, 10.886], [0.012, 1.87, 16.815], [0.09, 1.922, 18.955], [1.645, 0.94, 19.527], [1.7, 0.976, 15.984], [0.036, 1.86, 22.241], [-0.001, 1.849, 24.359], [1.638, 0.918, 24.854], [1.734, 0.881, 21.474], [-1.618, 4.654, 16.817], [-1.622, 4.649, 18.971], [0.006, 3.742, 19.587], [-0.014, 3.722, 15.917], [-1.609, 4.665, 22.172], [-1.627, 4.665, 24.147], [-0.013, 3.747, 24.814], [0.009, 3.835, 21.524], [3.208, 1.875, 16.714], [3.122, 1.928, 18.711], [4.789, 0.94, 19.552], [4.748, 0.992, 16.016], [3.221, 1.861, 22.232], [3.214, 1.864, 24.177], [4.806, 0.926, 24.85], [4.75, 0.877, 21.656], [1.613, 4.642, 16.776], [1.613, 4.543, 18.905], [3.212, 3.699, 19.553], [3.236, 3.622, 15.976], [1.617, 4.647, 22.229], [1.619, 4.652, 24.193], [3.232, 3.714, 24.815], [3.228, 3.712, 21.54], [0.006, 1.877, 27.53], [0.088, 1.929, 29.671], [1.619, 0.966, 30.323], [1.715, 0.964, 26.778], [-1.624, 4.659, 27.633], [-1.616, 4.664, 29.784], [0.005, 3.718, 30.375], [-0.021, 3.762, 26.706], [3.206, 1.877, 27.508], [3.119, 1.93, 29.508], [4.809, 0.962, 30.337], [4.727, 0.982, 26.796], [1.616, 4.644, 27.578], [1.603, 4.556, 29.709], [3.211, 3.706, 30.325], [3.239, 3.627, 26.753]]}, "run_times": ["r²SCAN+rVV10 relaxation of the 32-atom cell in our DFT code (32 atoms): 32 s on 16 vCPUs (AMD EPYC).", "HSE06 levels of the 32-atom cell in our DFT code (32 atoms): 22 s on 16 vCPUs (AMD EPYC).", "r²SCAN+rVV10 relaxation of a random cell of 256 atoms in our DFT code, 6 runs (256 atoms): 151 to 942 s each on 32 vCPUs (AMD EPYC, Intel Xeon).", "HSE06 levels of a random cell of 256 atoms in our DFT code, 6 runs (256 atoms): 158 to 429 s each on 32 vCPUs (AMD EPYC, Intel Xeon)."]}